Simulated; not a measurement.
{"material": "Zr₃Cu₄Si₂ on AlN(000-1)", "family": "contacts to nitride semiconductors", "design": {"semiconductor": "AlN", "face": "(000-1)", "contact": "Zr3Cu4Si2"}, "name": "Zr₃Cu₄Si₂ on AlN(000-1)", "semiconductor": "AlN", "semiconductor_face": "(000-1)", "contact": "Zr3Cu4Si2", "contact_structure": "relaxed from COD 1539121", "contact_space_group": "P-62m", "spin": "none, so any magnetic order is left out", "terminating_element": null, "segregated_element": null, "method": "Periodic cells of alternating semiconductor and contact, each with two interfaces and its own orientation of the contact, which takes the strain. The learned potential PET-MAD chose each cell's endings and arrangement. Our DFT code then relaxed all but the semiconductor's middle in r²SCAN (PAW, 480 eV). A barrier joins r²SCAN's Fermi level to the bulk's HSE06 band edges through the electrostatic potential in that middle, with spin–orbit coupling in the valence edge. It is the named face's, and the interface energy is the mean of that face's and the opposite one's. The interface energy is against the bulk semiconductor and the strained contact, whose strain energy is the learned potential's, at the chemical potentials given, which are in the middle of any range that is left free, and against the pure element for any added atoms. That with no reservoir has each cell at the potentials that favour it least, of those that the two crystals allow. A relaxation has settled once its forces are under 0.12 eV/Å and the next step promises under 0.03 eV, or once they are under 0.35 eV/Å and two steps have gained under 0.03 eV.", "check_against_measurements": {"summary": "This method failed its comparison with measurements on such contacts. Against published electron barriers of 13 contacts on GaN and AlN, it was 1.16 eV off (root mean square), though studies of n-type and p-type layers differ by more than that among themselves. Within one study, the difference between two contacts was 1.00 eV off, which is worse than the 0.42 eV of predicting none. AlGaN₂, BN, most compounds and interface energies are unchecked. That comparison came before the search was made to favour stoichiometric faces, and a rerun of most of its cases was still worse than predicting none. The calculated gaps of GaN and AlN are 3.15 and 5.61 eV, against a measured 3.43 (Liu et al., MRS Proceedings) and 6.02 (Physical Review B 82, 075208, 2010). So these values are this method's, and aren't known to be a real contact's.", "properties": {}}, "notes": ["with one cell, the barrier is that of the arrangement found, and another search could give a different one", "on this polar face the barrier is rough, as the potential's slope in the semiconductor's middle is followed in a straight line to the face", "every interface is clean and at 0 K; the search lets the outer 3 to 4 Å of each crystal mix, which for a reactive metal can take up most or all of the contact, as that may be only 11 Å thick", "the search is short and can miss the lowest arrangement, and the barriers have no image lowering or band bending", "the k-mesh is shifted to leave out the zone's centre, so states at a band's very edge aren't sampled; a negative barrier means that the Fermi level lies in the band, and its size is rough", "VASP supplied the band edges' small steps from the k-mesh to the true extrema, and the spin–orbit shift", "in choosing the cells, any more or less N than a stoichiometric face has was priced at whichever end of the semiconductor's range of chemical potentials favours it least", "the search could add or remove outer atoms, so the element that meets the contact needn't be the one that usually ends this face"], "electron_barrier_eV": 0.5, "hole_barrier_eV": 5.11, "hse06_band_gap_eV": 5.61, "interface_energy_J_per_m2": 1.75, "interface_energy_with_no_reservoir_J_per_m2": 2.84, "values_are": "means over the cells", "cells_without_a_result": 0, "barrier_standard_error_eV": 0.27, "barrier_standard_error_is": "from the 0.27 eV by which such a contact's cells usually scatter", "chemical_potentials_against_the_elements_eV": {"Al": -1.63, "N": -1.63, "Zr": -0.57, "Cu": -0.42, "Si": -0.85}, "cells": [{"contact_face": "(0001)", "contact_strains_percent": [-1.9, -1.9], "area_angstrom2": 33.4, "formula": "Al36Cu12N36Si6Zr13", "electron_barrier_eV": 0.5, "hole_barrier_eV": 5.11, "interface_energy_J_per_m2": 1.75, "rough_electron_barrier_at_the_opposite_face_eV": 2.72, "k_mesh": [6, 6, 1], "largest_force_eV_per_angstrom": 0.042, "relaxation_settled": true, "thickest_mixed_layer_angstrom": 0.0, "contact_atoms": 31, "contact_atoms_over_3.6_angstrom_from_the_semiconductors": 23, "structure_from_the_learned_potential": {"lattice_angstrom": [[6.212, 0.0, 0.0], [3.106, 5.38, 0.0], [-3.119, -1.792, 37.101]], "species": ["Si", "Si", "Cu", "Cu", "Cu", "Zr", "Zr", "Zr", "Cu", "Al", "Al", "Al", "Al", "N", "N", "N", "N", "Al", "Al", "Al", "Al", "N", "N", "N", "N", "Al", "Al", "Al", "Al", "N", "N", "N", "N", "Al", "Al", "Al", "Al", "N", "N", "N", "N", "Al", "Al", "Al", "Al", "N", "N", "N", "N", "Al", "Al", "Al", "Al", "N", "N", "N", "N", "Al", "Al", "Al", "Al", "N", "N", "N", "N", "Al", "Al", "Al", "Al", "N", "N", "N", "N", "Al", "Al", "Al", "Al", "N", "N", "N", "N", "Zr", "Zr", "Zr", "Zr", "Si", "Si", "Cu", "Cu", "Cu", "Zr", "Zr", "Zr", "Cu", "Si", "Si", "Cu", "Cu", "Cu", "Zr", "Zr", "Zr", "Cu"], "cartesian_positions_angstrom": [[6.22, 5.379, -14.662], [6.218, 1.791, -14.649], [3.849, 2.311, -14.608], [3.847, 4.856, -14.608], [7.857, 3.582, -14.605], [1.704, 1.14, -12.605], [5.935, 3.589, -12.607], [4.802, 0.651, -12.604], [3.111, 3.586, -12.366], [6.214, 5.378, -10.248], [7.784, 2.802, -10.245], [4.554, 2.648, -10.246], [3.196, 5.308, -10.24], [4.704, 0.839, -9.719], [6.141, 3.575, -9.718], [1.582, 0.962, -9.719], [3.107, 3.585, -9.518], [6.191, 3.58, -7.758], [1.558, 0.919, -7.758], [4.676, 0.882, -7.757], [3.107, 3.586, -7.661], [6.212, 5.379, -7.212], [0.017, 0.017, -7.17], [4.666, 2.666, -7.17], [7.742, 2.696, -7.17], [0.006, 0.008, -5.255], [7.756, 2.69, -5.255], [6.213, 5.379, -5.272], [4.665, 2.681, -5.255], [4.658, 0.891, -4.688], [6.208, 3.59, -4.688], [1.558, 0.897, -4.688], [3.106, 3.586, -4.7], [4.659, 0.897, -2.781], [6.212, 3.586, -2.781], [1.553, 0.897, -2.781], [3.106, 3.586, -2.781], [0.0, 0.0, -2.193], [7.765, 2.69, -2.193], [6.212, 5.38, -2.193], [4.659, 2.69, -2.193], [0.0, 0.0, -0.294], [7.765, 2.69, -0.294], [6.212, 5.38, -0.294], [4.659, 2.69, -0.294], [4.659, 0.897, 0.294], [6.212, 3.586, 0.294], [1.553, 0.897, 0.294], [3.106, 3.586, 0.294], [4.659, 0.897, 2.193], [6.212, 3.586, 2.193], [1.553, 0.897, 2.193], [3.106, 3.586, 2.193], [0.0, 0.0, 2.781], [7.765, 2.69, 2.781], [6.212, 5.38, 2.781], [4.659, 2.69, 2.781], [0.001, 0.001, 4.662], [7.765, 2.69, 4.661], [6.213, 5.38, 4.662], [4.66, 2.689, 4.661], [4.659, 0.896, 5.293], [6.211, 3.586, 5.293], [1.553, 0.897, 5.293], [3.106, 3.586, 5.289], [3.105, 3.587, 7.151], [1.554, 0.898, 7.161], [4.657, 0.895, 7.161], [6.21, 3.589, 7.161], [4.655, 2.689, 7.801], [1.554, 2.694, 7.801], [3.108, 5.376, 7.801], [3.106, 0.0, 7.807], [4.642, 2.691, 9.652], [1.563, 2.706, 9.652], [3.115, 5.365, 9.652], [3.106, 0.001, 9.666], [4.662, 0.893, 10.346], [6.207, 3.585, 10.346], [1.553, 0.902, 10.346], [3.106, 3.587, 10.378], [6.21, 1.79, 11.992], [2.991, 1.799, 12.202], [4.706, 4.375, 12.204], [7.826, 4.575, 12.204], [3.102, 3.584, 14.287], [6.208, 5.379, 14.296], [6.936, 3.084, 14.354], [4.725, 1.776, 14.353], [0.752, 0.511, 14.355], [2.583, 1.794, 16.347], [4.912, 4.034, 16.348], [8.021, 4.931, 16.349], [6.207, 1.792, 16.381], [3.102, 3.586, 18.386], [3.1, -0.001, 18.385], [6.959, 3.094, 18.402], [0.748, 0.488, 18.403], [4.703, 1.791, 18.404], [2.582, 1.792, 20.424], [4.914, 4.035, 20.424], [8.018, 4.933, 20.424], [6.206, 1.792, 20.438]]}, "structure_relaxed_in_r2scan": {"lattice_angstrom": [[6.212, 0.0, 0.0], [3.106, 5.38, 0.0], [-3.109, -1.794, 37.156]], "species": ["Si", "Si", "Cu", "Cu", "Cu", "Zr", "Zr", "Zr", "Cu", "Al", "Al", "Al", "Al", "N", "N", "N", "N", "Al", "Al", "Al", "Al", "N", "N", "N", "N", "Al", "Al", "Al", "Al", "N", "N", "N", "N", "Al", "Al", "Al", "Al", "N", "N", "N", "N", "Al", "Al", "Al", "Al", "N", "N", "N", "N", "Al", "Al", "Al", "Al", "N", "N", "N", "N", "Al", "Al", "Al", "Al", "N", "N", "N", "N", "Al", "Al", "Al", "Al", "N", "N", "N", "N", "Al", "Al", "Al", "Al", "N", "N", "N", "N", "Zr", "Zr", "Zr", "Zr", "Si", "Si", "Cu", "Cu", "Cu", "Zr", "Zr", "Zr", "Cu", "Si", "Si", "Cu", "Cu", "Cu", "Zr", "Zr", "Zr", "Cu"], "cartesian_positions_angstrom": [[6.214, 5.378, -14.751], [6.217, 1.794, -14.744], [3.853, 2.302, -14.727], [3.849, 4.872, -14.725], [7.837, 3.586, -14.724], [1.706, 1.152, -12.716], [5.918, 3.585, -12.714], [4.81, 0.643, -12.719], [3.108, 3.586, -12.454], [6.213, 5.379, -10.297], [7.767, 2.786, -10.299], [4.573, 2.643, -10.298], [3.189, 5.33, -10.299], [4.692, 0.844, -9.701], [6.149, 3.584, -9.704], [1.583, 0.952, -9.703], [3.106, 3.587, -9.566], [6.192, 3.582, -7.79], [1.56, 0.916, -7.79], [4.673, 0.881, -7.789], [3.106, 3.586, -7.721], [6.212, 5.379, -7.188], [0.016, 0.012, -7.163], [4.662, 2.67, -7.163], [7.746, 2.697, -7.163], [0.005, 0.006, -5.274], [7.757, 2.691, -5.274], [6.212, 5.379, -5.285], [4.662, 2.682, -5.274], [4.658, 0.892, -4.671], [6.208, 3.589, -4.671], [1.557, 0.898, -4.671], [3.106, 3.586, -4.679], [4.659, 0.897, -2.781], [6.212, 3.586, -2.781], [1.553, 0.897, -2.781], [3.106, 3.586, -2.781], [0.0, 0.0, -2.193], [7.765, 2.69, -2.193], [6.212, 5.38, -2.193], [4.659, 2.69, -2.193], [0.0, 0.0, -0.294], [7.765, 2.69, -0.294], [6.212, 5.38, -0.294], [4.659, 2.69, -0.294], [4.659, 0.897, 0.294], [6.212, 3.586, 0.294], [1.553, 0.897, 0.294], [3.106, 3.586, 0.294], [4.659, 0.897, 2.193], [6.212, 3.586, 2.193], [1.553, 0.897, 2.193], [3.106, 3.586, 2.193], [0.0, 0.0, 2.781], [7.765, 2.69, 2.781], [6.212, 5.38, 2.781], [4.659, 2.69, 2.781], [-0.0, 0.001, 4.674], [7.764, 2.69, 4.674], [6.211, 5.38, 4.676], [4.659, 2.689, 4.674], [4.659, 0.897, 5.279], [6.211, 3.586, 5.279], [1.552, 0.897, 5.279], [3.105, 3.586, 5.275], [3.105, 3.586, 7.165], [1.553, 0.897, 7.173], [4.658, 0.896, 7.173], [6.21, 3.587, 7.173], [4.655, 2.691, 7.77], [1.554, 2.692, 7.771], [3.106, 5.377, 7.771], [3.105, 0.0, 7.769], [4.645, 2.694, 9.657], [1.562, 2.699, 9.659], [3.108, 5.367, 9.658], [3.105, 0.0, 9.657], [4.656, 0.899, 10.283], [6.212, 3.587, 10.284], [1.551, 0.894, 10.285], [3.106, 3.586, 10.315], [6.213, 1.793, 11.966], [3.031, 1.8, 12.116], [4.69, 4.419, 12.118], [7.804, 4.542, 12.115], [3.104, 3.586, 14.244], [6.214, 5.38, 14.256], [6.955, 3.088, 14.341], [4.717, 1.79, 14.342], [0.752, 0.501, 14.342], [2.581, 1.791, 16.335], [4.923, 4.027, 16.332], [8.027, 4.938, 16.334], [6.211, 1.793, 16.336], [3.107, 3.586, 18.352], [3.106, -0.002, 18.353], [6.967, 3.099, 18.362], [0.755, 0.484, 18.362], [4.702, 1.792, 18.363], [2.572, 1.791, 20.385], [4.925, 4.021, 20.388], [8.033, 4.943, 20.386], [6.211, 1.793, 20.39]]}}], "notes_on_the_results": {"notes": ["the search could add or remove atoms at the chemical potentials given, as if from a reservoir, and the interface energy includes what that gained; had the two crystals been their only source, with pure elements left over, the same cells would give 2.84 J/m², or less if those elements reacted in turn"]}, "run_times": ["structure search with the learned potential PET-MAD (103 atoms): 653 s on 16 vCPUs (AMD EPYC).", "r²SCAN relaxation in our DFT code (103 atoms): 266 s on 16 vCPUs (AMD EPYC).", "r²SCAN single point in our DFT code (103 atoms): 311 s on 16 vCPUs (AMD EPYC)."]}